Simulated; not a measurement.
{"step": "Ni(CH2CHCH2)2* → Ni(CH2CHCH2)* + CH2CHCH2*", "covered_by": "CH3CH(CH2)CH3*, 2 in the cell, or 2.1 a nm²", "abbreviations": {"CH3CH(CH2)CH3": "isobutyl, C4H9"}, "face": "NiAl(110)", "about": "Part of a network of reactions for the thermal atomic layer deposition of NiAl on itself. The slab was cut from the crystal at rev-vdW-DF2's lattice (a = 2.881 Å), and is 6.2 Å thick, with its lowest 50% of atoms held and Al and Ni outermost. In rev-vdW-DF2 it had the lowest surface energy of 8 endings of 5 low-index faces that aren't polar, each in its smallest cell, at chemical potentials midway between those of the film's equilibria with its two neighbouring solids. In rev-vdW-DF2's tests of this slab with Cl, CO and an adatom, a finer k-mesh than the energies' moved an energy of adsorption by up to 0.02 eV (1.2%), a wider cell (where the site was the same) by 0.01 eV (1.1%), and more held layers by 0.04 eV (2.9%), where the percentages are of those energies' mean size.", "method": "Plane-wave PAW DFT in our DFT code. rev-vdW-DF2 made the structures and vibrations, from starts that learned potentials proposed, and r²SCAN+rVV10, optB88-vdW and RPBE are single points on those structures. optB88-vdW is close kin to rev-vdW-DF2, so their agreement shows little. RPBE has no dispersion, so it binds large fragments too weakly, to the slab and to each other. A star marks what is adsorbed. Energies are electronic, with no zero-point energy unless they say so. PET-MAD ran with D3 dispersion. The slab is Al32Ni32, with its lowest 32 atoms held, in a cell of 0.94 nm² by 25 Å, with a dipole correction. Its k-mesh is 2×2 shifted for structures and 3×3 for energies, which are extrapolated from a Gaussian smearing of 0.2 eV. Each energy had a search for lower electronic states. rev-vdW-DF2's also tested for a magnet, and the other methods have spin only where it found one. In a bond or a structure the slab's atoms are marked (s) and the layer's (l), and z is from the slab's highest atom under the layer alone. Atoms count as bonded within 1.22 times the sum of their covalent radii plus 0.1 Å, and hollows of different stacking aren't told apart. Wavenumbers are with the slab held still, so by the reduced mass the stretch of a bond to one of its atoms is too low, by up to about half where that atom is much the lighter. The layer is held still too, so the stretch of a heavy atom's bond to one of its light atoms can be several times too low. The layer's copies are spectators, and whatever the equation names is added to them. Every structure has that same count, which stay whole on the slab but are arranged anew, and its energy is taken against the layer alone, as its own search arranged it, which needn't be the lowest way. What is added can squeeze the spectators into the rest of a small cell, which can cost more than on a wide face at this coverage. Only a metal atom that is added, bare or in a complex, may bond to spectators, and not if one of its ligands is their like. Any other bond to one counts as another species, and so as another step. Whether such a layer would form, or last at a process's temperature, isn't tested here. Each reactant and product is at its lowest found, in a cell of its own with the whole layer. But Ni(CH2CHCH2)2* was sought by landing the free molecule, so a lower form may lie behind a barrier. A path may pass through such a form, and the values still count from the given one.", "the_layer_alone_in_rev-vdW-DF2": {"copies_by_their_bonds": {"C to 1 Al": 2}}, "search": "The learned potential PET-MAD began 32 scans, tried tops in 96 further arrangements of the spectators, and refined the lowest. DFT tried 3 of its lowest paths, and a lower one may exist. Moves between sites, of the spectators too, are taken to be faster than the step.", "known_errors": ["Against 15 barriers of small molecules on Ru, Rh, Ir and NiAl, derived from measurements (three are those of functionals that match molecular beams, one of them RPBE), the mean absolute error was 0.41 eV (46% of the mean size) in rev-vdW-DF2, 0.50 (55%) in r²SCAN+rVV10, 0.35 (39%) in optB88-vdW and 0.16 (18%) in RPBE. On average rev-vdW-DF2 put the 7 from the gas 0.56 eV (77%) too low, the 5 splittings on the surface 0.29 eV (31%) too low and the 3 recombinations 0.28 eV (22%) too high. In rev-vdW-DF2, 29 differences between them of over 0.2 eV (0.87 on average) were 58% off, and 86% had the right sign. So rev-vdW-DF2 missed our pass mark (0.2 eV and 25%, with differences under 50% off and 85% right in sign). RPBE met it. Trends between faces are barely tested. No measured case had a halogen, a precursor or a large ligand, or was on Mo or a silicide.", "In all 26 whole reactions that were checked against tabulated enthalpies (of metal halides, carbonyls and RuO₄), all four methods put the way from the gaseous precursor to the film too far uphill, by a mean 1.6 to 1.9 eV a molecule (47% to 57% of the mean size). Their spread doesn't show this error, and how it's shared among the steps is unknown.", "That check is of clean faces. Among spectators only two values were checked, water's binding among O on Ru and CO's barrier to burning among O on Rh (with 0.44 of a layer, against the measured 0.5), and the mean absolute error was 0.18 eV (20% of the mean size) in rev-vdW-DF2, 0.33 (37%) in r²SCAN+rVV10, 0.18 (21%) in optB88-vdW and 0.27 (30%) in RPBE. These are too few for a pass.", "A lower arrangement may exist. A fragment that is no step's reactant has seldom had such a start.", "Of 161 random states and tops on covered faces, a search twice as long from another seed found one lower by over 0.1 eV for 29 (18%), by 1.12 eV at most, and only a higher one for 25. It found one for 1 of the 2 that had none.", "In 14 random cases with no spin in the narrower cells, VASP's r²SCAN+rVV10 gave the saddles' heights over their two ends within 0.008 eV of this program's on average (1.0% of their mean size), and 0.04 eV at worst."], "outcome": "The top is a saddle that was converged on DFT's forces, with a negative curvature along its mode. DFT relaxations from its two sides gave the structures before and after it. Those could stop at 0.05 eV/Å, so either may be a shelf and no true minimum.", "top_above_the_reactants_eV": {"covered": {"rev-vdW-DF2": 0.28, "r²SCAN+rVV10": 0.55}, "clean": {"rev-vdW-DF2": 0.13, "r²SCAN+rVV10": 0.22, "optB88-vdW": 0.04, "RPBE": -0.07}}, "top_above_the_free_molecule_eV": {"covered": {"rev-vdW-DF2": -0.64, "r²SCAN+rVV10": -0.76, "optB88-vdW": -0.81, "RPBE": 1.4, "range": "2.21 eV, 245% of their mean size (0.17 eV without RPBE)", "signs": "differ, but only by RPBE's"}, "clean": {"rev-vdW-DF2": -0.84, "r²SCAN+rVV10": -0.87, "optB88-vdW": -0.96, "RPBE": 0.49}}, "rise_of_the_top_from_the_clean_face_eV": {"rev-vdW-DF2": 0.2, "r²SCAN+rVV10": 0.12, "optB88-vdW": 0.14, "RPBE": 0.92, "range": "0.80 eV, 232% of their mean size (0.08 eV without RPBE)", "signs": "agree"}, "entrance": "PET-MAD pressed the molecule through the layer onto the slab and lifted it off in several ways, and DFT relaxed only the highest point of the lowest one or two, with the height of its centre held and springs that keep its bonds from stretching far, which can raise it. A point whose layer then moved by over 0.8 Å is passed over, so the easiest way in may be lower. It lay 7.0 Å from the slab, and at -0.12 eV against the free molecule in rev-vdW-DF2. So no clear barrier over the gas was seen, but the potential may hide one further in. The layer moved by up to 0.6 Å in that relaxation, so a point further in may lie higher.", "rates": {"about": "By transition-state theory, at kT/h over the highest in free energy of the top and the two sides, with no tunnelling, diffusion or count of equivalent paths. Where two fragments meet, a constant is per site, and is to be multiplied by both coverages. The adsorbate's atoms vibrate harmonically on a rigid slab, with imaginary modes and those under 50 cm⁻¹ raised to that, which understates the entropy of what is loosely bound. They leave out the layer's own vibrations and the entropy of its arrangements. The products apart have no energy here, so no rise to them is counted.", "°C": [200, 300, 400], "forward": {"rev-vdW-DF2_zero_point_change_to_the_top_eV": -0.03, "rev-vdW-DF2_prefactor_over_the_top_at_300_°C_per_s": "3.7e+13", "log10_rate_constant_per_s": {"rev-vdW-DF2": [10.8, 11.4, 11.8], "r²SCAN+rVV10": [7.9, 9.0, 9.7], "optB88-vdW": [13.0, 13.1, 13.1], "RPBE": [13.0, 13.1, 13.1], "range": [5.1, 4.1, 3.4], "range_without_RPBE": [5.1, 4.1, 3.4]}}, "from_the_gas": {"about": "Of an ideal gas that is trapped at every collision, and then either leaves or takes this step, on 15 sites a nm². It assumes a free way to where the path begins, which may be a ready hole in the layer, so the real chance may be orders of magnitude lower.", "collisions_per_site_and_s_at_10_Pa": [6800.0, 6200.0, 5700.0], "log10_chance_per_collision_if_the_way_in_is_free": {"rev-vdW-DF2": [0.0, -0.1, -0.3], "r²SCAN+rVV10": [0.0, 0.0, 0.0], "optB88-vdW": [0.0, 0.0, 0.0], "RPBE": [-20.9, -18.1, -16.1], "range": [20.9, 18.1, 16.1], "range_without_RPBE": [0.0, 0.1, 0.3]}}}, "in_rev-vdW-DF2": {"apart": {"Ni(CH2CHCH2)2*": "Ni to 2 Al and 2 Ni; C to 1 Al and 1 Ni; C to 1 Al"}, "along_the_path": {"before": {"eV_against_the_top_on_the_structures_mesh": -0.3, "parting_Ni1–C5_Å": 2.18, "bonded": "Ni to 2 Al and 2 Ni; C to 1 Al and 1 Ni; C to 1 Al"}, "top": {"eV_against_the_top_on_the_structures_mesh": 0.0, "parting_Ni1–C5_Å": 2.9, "bonded": "Ni to 2 Al and 2 Ni; C to 1 Al and 1 Ni; C to 1 Al"}, "after": {"eV_against_the_top_on_the_structures_mesh": -0.04, "parting_Ni1–C5_Å": 3.16, "bonded": "Ni to 2 Al and 2 Ni; C to 1 Al and 1 Ni"}}, "at_the_top": {"bonds_to_the_slab_Å": {"Ni1–Ni(s)": [2.42, 2.47], "Ni1–Al(s)": [2.48, 2.57], "C7–Al(s)": [2.19], "C7–Ni(s)": [2.27], "C10–Al(s)": [2.52]}, "own_bonds_Å": {"C2–C5": 1.35, "C5–C7": 1.48, "Ni1–C10": 2.16, "Ni1–C13": 1.99, "C10–C13": 1.43, "Ni1–C15": 2.11, "C13–C15": 1.4}, "bader_charge_e": -1.13, "bader_charges_e": {"Ni1": -0.15, "C2": -0.07, "C5": -0.05, "C7": -0.55, "C10": -0.3, "C13": -0.1, "C15": -0.15}, "work_function_eV": {"the_layer_alone": 4.45, "with_it": 4.13}, "wavenumbers_cm-1": "77i 83 96 107 120 130 144 146 156 182 240 266 287 330 405 408 474 547 623 669 711 823 848 881 910 930 934 951 1001 1005 1042 1170 1191 1225 1268 1337 1378 1404 1430 1487 1581 2776 2944 3003 3013 3029 3032 3057 3120 3140 3151", "to_the_nearest_spectators_Å": ["H11–H(l) 1.92", "H9–H(l) 2.07"], "structure_Å": "Ni1 0.00 0.00 1.45; C2 0.33 -2.55 3.17; H3 1.06 -3.35 3.05; H4 0.58 -1.77 3.89; C5 -0.84 -2.57 2.49; H6 -1.56 -1.75 2.62; C7 -1.24 -3.66 1.58; H8 -0.85 -4.63 1.94; H9 -2.36 -3.77 1.59; C10 -1.39 1.32 2.46; H11 -2.43 1.08 2.68; H12 -1.23 2.36 2.17; C13 -0.40 0.69 3.27; H14 -0.73 -0.10 3.96; C15 0.97 0.89 3.09; H16 1.35 1.81 2.64; H17 1.68 0.34 3.71; Al(s) 1.62 -1.15 -0.18; Al(s) -1.58 1.19 -0.05; Ni(s) -0.83 -1.12 -0.53; Ni(s) 0.91 1.27 -0.47; Al(s) 0.03 -3.53 -0.19; Ni(s) -2.40 -3.50 -0.36; H(l) -4.15 1.18 1.85; H(l) -4.04 -2.78 2.30"}}, "notes": ["Where a top lies below the reactants or the products, the barrier is only the rise to the higher of those.", "In RPBE the reactant lies above the free molecule at this structure, so barriers and rates from that state mean little there."], "run_times": ["a search for a fragment's layers with the learned potential PET-MAD (168 atoms): 4,151 s on 16 vCPUs (AMD EPYC).", "anneals by molecular dynamics, and relaxations with a learned potential, and not DFT (90 atoms): 114 s on one shared H100.", "relaxations with a learned potential, and not DFT (90 atoms): 2 s on one shared H100.", "rev-vdW-DF2 relaxation of a slab in our DFT code, 5 runs (90 atoms): 91 to 370 s each on 16 vCPUs (AMD EPYC, Intel Xeon).", "rev-vdW-DF2 single point on a slab in our DFT code, with a search for lower electronic states, 3 runs (90 to 107 atoms): 18 to 357 s each on 16 vCPUs (AMD EPYC, Intel Xeon).", "a search for a fragment's poses with the learned potential PET-MAD (81 atoms): 449 s on 16 vCPUs (AMD EPYC).", "a search for a step's saddles with the learned potential PET-MAD, 2 runs (81 to 107 atoms): 1,567 to 3,487 s each on 16 vCPUs (AMD EPYC, Intel Xeon).", "a search for a fragment's poses among spectators with the learned potential PET-MAD (107 atoms): 1,589 s on 16 vCPUs (Intel Xeon).", "rev-vdW-DF2 search for a saddle and its ends in our DFT code, with the learned potential PET-MAD choosing the steps (107 atoms): 1,145 s on 16 vCPUs (Intel Xeon).", "r²SCAN+rVV10 single point on a slab in our DFT code, with a search for lower electronic states, 2 runs (90 to 107 atoms): 124 to 158 s each on 16 vCPUs (AMD EPYC, Intel Xeon).", "optB88-vdW single point on a slab in our DFT code, with a search for lower electronic states, 2 runs (90 to 107 atoms): 55 to 70 s each on 16 vCPUs (AMD EPYC, Intel Xeon).", "RPBE single point on a slab in our DFT code, with a search for lower electronic states, 2 runs (90 to 107 atoms): 24 to 25 s each on 16 vCPUs (AMD EPYC).", "rev-vdW-DF2 force constants of an adsorbate by finite differences in our DFT code, 3 runs (107 atoms): 619 to 1,622 s each on 16 vCPUs (Intel Xeon)."]}